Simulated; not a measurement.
{"formula": "CeFeGe3", "space_group": "I4mm", "property": "shifts of the vibrations at Γ with pressure", "method": {"name": "harmonic modes at Γ, from force constants by displacements in r²SCAN, in cells with 2% less and more volume, with the shape and atoms relaxed, in the same magnetic order", "program": "The DFT code, with our own scripts for the modes and their slopes", "known_error": "In our only test on a metal, Sb, the slope was nearly twice the measured one, while in 14 insulators without moments, half of 62 measured slopes, all under 10 cm⁻¹ per GPa, were met within 0.4."}, "notes": ["A Grüneisen parameter is −d ln ν/d ln V, and a slope is that times the frequency over the bulk modulus, both at zero pressure and 0 K.", "In our tests, two codes' Grüneisen parameters differed by up to 0.15 for lines above 170 cm⁻¹, and mostly by up to 0.4 for those from 90 to 150, and none under 90 was compared. For a line near 90 cm⁻¹ that pressure softens fast, they were −5.9 and −4.4.", "In our tests on 20 non-magnetic metals in r²SCAN, 1.5 times the k-points along each axis changed the highest line's Grüneisen parameter by 3% or less in 18, and by 10 and 14% in the other two.", "The k-points can move a metal's low modes far: in our tests a denser mesh raised one by half in one metal, and made a large imaginary one real in another.", "The remaining notes are on the crystal's structure and ground state.", "r²SCAN leaves the 4f electron of trivalent Ce at the Fermi level, which can make an insulator a metal. A partly filled 4f shell has several states in r²SCAN, and a calculation can end in one that is up to 0.1 eV per atom above the lowest. r²SCAN puts the magnetic metals Cr, Fe and Co too low in energy beside many of their compounds, so one that has been made can seem unstable, most of all where that element is among its competing phases.", "r²SCAN can give a metal moments that are too large, or that the real one lacks, and can choose the wrong order."], "caution": "Some of these results are doubtful; see the notes after them.", "structure": {"cell": {"a": 4.32, "c": 9.945}, "sites": [["Ce", "2a", 0, 0, 0], ["Fe", "2a", 0, 0, 0.3273], ["Ge", "2a", 0, 0, 0.5559], ["Ge", "4b", 0, 0.5, 0.2372]], "relaxed_in": "r²SCAN", "starting_structure": "a calculated one from the Materials Project"}, "values": {"highest_mode_slope_cm-1_per_GPa": 6.9, "highest_mode_gruneisen_parameter": 1.56, "least_gruneisen_parameter_of_modes_from_50_cm-1": null, "modes": [{"frequency_cm-1": 98, "symmetry": "E", "allowed_in": "Raman and infrared", "gruneisen_parameter": 1.8, "slope_cm-1_per_GPa": 2.5, "kinetic_energy_and_motion": "Ge 57%, Ce 39%"}, {"frequency_cm-1": 117, "symmetry": "A1", "allowed_in": "Raman and infrared", "gruneisen_parameter": 1.4, "slope_cm-1_per_GPa": 2.4, "kinetic_energy_and_motion": "Ce 59%, Ge 29%"}, {"frequency_cm-1": 135, "symmetry": "E", "allowed_in": "Raman and infrared", "gruneisen_parameter": 1.0, "slope_cm-1_per_GPa": 1.9, "kinetic_energy_and_motion": "Ge 68%, Fe 28%"}, {"frequency_cm-1": 139, "symmetry": "B1", "allowed_in": "Raman", "gruneisen_parameter": 2.1, "slope_cm-1_per_GPa": 4.3, "kinetic_energy_and_motion": "Ge 100%"}, {"frequency_cm-1": 162, "symmetry": "E", "allowed_in": "Raman and infrared", "gruneisen_parameter": 2.0, "slope_cm-1_per_GPa": 4.6, "kinetic_energy_and_motion": "Ge 77%, Ce 23%"}, {"frequency_cm-1": 184, "symmetry": "A1", "allowed_in": "Raman and infrared", "gruneisen_parameter": null, "slope_cm-1_per_GPa": null, "kinetic_energy_and_motion": "Ge 91%"}, {"frequency_cm-1": 299, "symmetry": "A1", "allowed_in": "Raman and infrared", "gruneisen_parameter": null, "slope_cm-1_per_GPa": null, "kinetic_energy_and_motion": "Fe 73%, Ge 27%; stretches Fe–Ge"}, {"frequency_cm-1": 306, "symmetry": "E", "allowed_in": "Raman and infrared", "gruneisen_parameter": 1.56, "slope_cm-1_per_GPa": 6.9, "kinetic_energy_and_motion": "Fe 54%, Ge 46%; stretches Fe–Ge"}], "bulk_modulus_GPa": 69, "percent_change_of_axes_for_1_percent_of_volume": {"a": 0.42, "c": 0.17}}, "ground_state": {"method": "r²SCAN", "program": "dft", "energy_above_hull_meV_per_atom": 18, "magnetic_order": "ferrimagnetic"}, "notes_on_the_results": {"notes": ["The lines at 184 and 299 cm⁻¹ move too unevenly on the two sides to have a single slope. Squeezing and stretching give Grüneisen parameters of 3.19 and 1.63 at 184 cm⁻¹; 2.00 and 1.13 at 299 cm⁻¹. Any other figure for such a line is the mean of the two sides', and counts as no value.", "If it's really a metal, free electrons largely hide the infrared lines.", "A separate calculation of its harmonic spectrum, by frozen waves, found no imaginary mode at its own wavevectors."]}, "run_times": {"this_property": ["r²SCAN relaxation in a fixed cell, 7 runs (5 atoms, 972 k-points, spin-polarised): from 53 s (2 steps) to 1.7 min (4 steps) on 16 vCPUs (AMD EPYC), summing to 9.0 min.", "r²SCAN finite-difference Γ-point phonons with their ground state, 3 runs (5 atoms, 972 k-points, spin-polarised): 6.6 to 10 min each on 16 vCPUs (Intel Xeon), summing to 25 min.", "Together these used 9.0 vCPU-hours."]}}